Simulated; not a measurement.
{"formula": "AlTaO4", "space_group": "P2_1/c", "property": "elastic stiffness", "method": {"name": "r²SCAN, from the stresses under strains of about 1% with the atoms relaxed, at 0 K", "program": "dft", "known_error": "In our tests of r²SCAN on semiconductors and insulators without moments, the bulk modulus was typically 6% from the measured one (167 crystals), and the shear modulus 4%, mostly too high (57)."}, "notes": ["The constants are the independent ones, in Voigt's notation, with x along a and y in the plane of a and b.", "The first three moduli are a polycrystal's, as Hill's means of Reuss's and Voigt's bounds, and they give the sound speeds and the Debye temperature. The hydrostatic bulk modulus is a single crystal's, in the limit of zero pressure. The minimum conductivity is Cahill's estimate of what vibrations alone would carry in the same solid fully disordered, at high temperature, and isn't the crystal's.", "An elastically stable crystal can still have unstable vibrations.", "The values leave out spin–orbit coupling.", "The remaining notes are on the crystal's structure and ground state.", "The gap in r²SCAN is typically 20 to 30% too narrow, by our tests."], "values": {"bulk_modulus_GPa": 235, "shear_modulus_GPa": 129, "young_modulus_GPa": 327, "poisson_ratio": 0.27, "elastically_stable": true, "elastic_constants_GPa": {"C11": 375, "C12": 175, "C13": 149, "C22": 325, "C23": 178, "C33": 438, "C44": 166, "C55": 136, "C66": 184, "C15": 54.7, "C25": -20.1, "C35": 37.6, "C46": -34.5}, "density_g_per_cm3": 7.27, "hydrostatic_bulk_modulus_GPa": 232, "bulk_modulus_bounds_GPa": [232, 238], "shear_modulus_bounds_GPa": [118, 140], "universal_anisotropy_index": 0.96, "bulk_over_shear_modulus": 1.83, "young_moduli_along_x_y_z_GPa": [247, 192, 319], "linear_compressibilities_along_x_y_z_per_TPa": [1.6, 1.52, 1.19], "longitudinal_sound_speed_km_per_s": 7.48, "transverse_sound_speed_km_per_s": 4.21, "mean_sound_speed_km_per_s": 4.68, "debye_temperature_K": 640, "minimum_lattice_thermal_conductivity_W_per_m_K": 1.9}, "measured": ["Measured on AlTaO4 (alumotantite, Pbcn): density 7.47 g/cm³."], "structure": {"cell": {"a": 5.416, "b": 4.599, "c": 5.479, "beta": 114.49}, "sites": [["Al", "2a", 0, 0, 0], ["Ta", "2d", 0.5, 0, 0.5], ["O", "4e", 0.1497, 0.2009, 0.3477], ["O", "4e", 0.3404, 0.6884, 0.6437]], "relaxed_in": "r²SCAN", "starting_structure": "a calculated one from the Alexandria database"}, "ground_state": {"method": "r²SCAN", "program": "dft", "energy_above_hull_meV_per_atom": 64, "magnetic_order": "none"}, "notes_on_the_results": {"notes": ["The remaining notes are on the crystal's structure and ground state.", "The crystal lies 64 meV per atom above another structure of this formula, a measured one (COD 9004254) in space group Pbcn."]}, "run_times": {"this_property": ["r²SCAN relaxation in a fixed cell for the elastic constants, 9 runs (12 atoms, 150 k-points): from 4 s (1 step) to 24 s (4 steps) on 16 vCPUs, summing to 97 s."]}}